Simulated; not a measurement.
{"property": "core-level binding energies and their shifts (XPS)", "surface": "fluorinated wurtzite ZnO(10-10), with 11.9 F per nm²", "species": "HBr (hydrogen bromide), after a reaction on the surface. It is split into Br (bonded to the surface's Zn) and H (bonded to the surface's O). Within the adsorbate 1 Br–H bond opened. Within the slab 1 Zn–F bond opened and 2 Zn–F and 1 Zn–O bonds formed.", "series": ["Core levels of the products of the adsorption of the hydrides of Ge, As, Se and Br on fluorinated wurtzite ZnO(10-10), with 11.9 F per nm², changing the element", "Core levels of the products of the adsorption of the hydrogen halides on fluorinated wurtzite ZnO(10-10), with 11.9 F per nm², changing the halogen", "Core levels of the products of the adsorption of HBr on fluorinated crystalline oxides, changing the oxide", "Core levels of the products of the adsorption of HBr on wurtzite ZnO(10-10), changing how the surface is ended"], "slab": "The slab was cut from the bulk crystal, with 4 bilayers, of which the lowest 2 are held. Some of the top layer's O were each exchanged for two F, at places that were sought with the learned potential PET-MAD and ranked in r²SCAN+rVV10. That layer is an oxyfluoride, with about a quarter of the F below the surface. Its back has the same ending, which is held too. Here its cell has 32 F, 64 Zn, 48 O, Br and H in all, on 1.34 nm², which makes 0.75 of the added species per nm². The clean face is metastable, as a rearranged form of a slab of 144 atoms lies about 1.6 eV lower in r²SCAN+rVV10.", "definition": "A binding energy is the energy that takes one electron out of that atom's core shell, with the other electrons relaxed and the nuclei held, as in the main line of an X-ray photoelectron spectrum (XPS). It counts from the clean face's vacuum level, with the substrate's own lines held where they are on the clean face, as spectra are aligned in practice. A measured spectrum counts from the sample's Fermi level, and so lies several eV lower, so it's the distances between the lines here, the substrate's included, that compare with one. A shift is this line less the other, so that a positive one is a higher binding energy. Its initial-state part is the change in the depth of the shell's Kohn–Sham level without a hole, and its final-state part is the rest, which is negative where the hole is better screened. Satellites, multiplets and vibrations are left out.", "method": "Plane-wave PAW DFT in VASP 6.6.1, in r²SCAN, HSE06 and PBEsol, all on that one structure, with a cutoff of 450 eV, real-space projectors, Gaussian smearing of 0.05 eV, the Γ point, and the Coulomb kernel cut off across the vacuum. The PAW files are F, Zn, O, Br_GW and H. Each energy is the difference of two self-consistent total energies, with and without the hole (ΔSCF). The hole is spherical and has no spin, and the rest of the core is frozen. The runs have no spin. The electron leaves the slab. Our own classical correction turns the thin slab, with a hole in every cell, into a thick solid with one hole. It treats the hole as a charge in a layered dielectric (after Komsa and Pasquarello, Phys. Rev. Lett. 110, 095505, 2013), whose permittivity is the slab's own answer to a field in r²SCAN. With a hole the bands' fillings are held, with few or no empty bands, so VASP's warnings of too few bands and of their order are expected. The energy is minimised until a step gains under 3 meV, or for at most 16 steps (twice, if those still gain over 30), in PBEsol from the ground state's orbitals, and then in each other functional from the last one's. That aims at the state which grows out of the ground state, though where the hole pulls an empty level down, electrons can drift into it. Charges are Bader's, from critic2, and count the hole's own. They're only a rough guide to a shift, since a hole makes its atom's basin swell, and the border between two atoms of one element moves easily. So a species' gain of Bader electrons overstates what the hole draws from the slab, most of all where its atom is bonded to the surface. A bond here is a distance within about 0.4 Å of the sum of two covalent radii.", "scale": "The calculation gives only differences, so each functional is made to match one measured line of each element, which no shift depends on: Br 3d5/2 at 77.36 eV in HBr gas (as given by Beach, 1985); Zn 2p3/2 at 1021.8 eV from the Fermi level in zinc (as given by the X-Ray Data Booklet), with HSE06 made to match r²SCAN on ZnMe2 gas instead; O 1s at 539.9 eV in H2O gas (as given by Ozaki et al., 2016); F 1s at 694.31 eV in HF gas (as given by Beach, 1985). ", "known_errors": "Our lab check was on OH, water and small molecules on oxides, half of them on TiO₂. r²SCAN missed 14 measured shifts between two lines of one element in one sample by 0.30 eV on average, or 11% of their mean size (HSE06 by 0.31 eV and PBEsol by 0.29 eV), and by 1.1 at most, and had the right sign in 14 of the 14 of 0.2 eV or more. It missed 4 distances between lines of unlike elements by 0.34 eV on average, or 0.16% (HSE06 by 0.26 eV and PBEsol by 0.53 eV), and by 0.5 at most. That met our own marks. It had no case like this one, with such a species on this sort of substrate, so these values' errors may be larger. The scale of Zn is set in a metallic crystal, and carries over to other materials less well. On such scales r²SCAN's binding energies of gases were off from measurements by -0.1 to +0.1 eV for Sn, -1.2 to -0.3 eV for Ti, -1.1 to -0.3 eV for Cr, +0.3 to +0.4 eV for Fe and +0.2 to +0.9 eV for Co (at most 0.3%), and no other element was tested. A distance between such a line and another element's has that error too, and shifts between like compounds should be surer. On the molecules by which we chose the PAW files, r²SCAN's shifts differed on average from those of all-electron PySCF, whose whole core relaxes, by 0.08 eV for Br (3%; 4 molecules; 0.01 eV in the final-state part alone), 0.14 eV for Zn (6%; 3 molecules; 0.29 eV in the final-state part alone), 0.03 eV for O (2%; 8 molecules; 0.05 eV in the final-state part alone) and 0.03 eV for F (3%; 8 molecules; 0.01 eV in the final-state part alone). In tests on a few insulators and semiconductors, a line moved by 0.03 eV on average and 0.16 at most with the holes twice as far apart, at the same coverage (21 holes, in PBEsol); by 0.03 eV on average and 0.10 at most with a thicker slab (9 holes, in PBEsol); by 0.01 eV on average and 0.08 at most with a finer k-mesh (15 holes, in PBEsol); by 0.03 eV on average and 0.13 at most with a cutoff of 600 eV and exact projectors (9 holes, in r²SCAN). Between our thin slabs of one compound, the distance of the substrate's own lines from each other varies by up to about 0.4 eV (0.7 in SrTiO₃). No shift of a surface species from a free molecule was checked against measurements, and such a one also has the error of the face's vacuum level. The lines are for this coverage, and include the field of the species in the other cells. In three PBEsol tests outside metals, a quarter of the coverage moved a line by 0.14 to 0.37 eV, or 14 to 27% of the species' change to the vacuum level. A line also depends on its structure: bonds 0.02 Å shorter moved one molecule's Hf 4f by 0.22 eV.", "not_calculated": "The lines of 4 further sorts of atom in or beside the species.", "substrate": {"about": "Its own lines are of a hole on one atom near the clean slab's middle, which is only 6 Å under its outermost atoms, moved by their initial-state shifts to the mean of that element's atoms there.", "binding_energy_eV": {"Zn 2p3/2": {"r²SCAN": 1027.9, "HSE06": 1028.14, "PBEsol": 1027.7}, "O 1s": {"r²SCAN": 537.17, "HSE06": 537.24, "PBEsol": 537.19}}, "standard_deviation_of_those_atoms'_levels_in_r²SCAN_eV": {"Zn": 0.08, "O": 0.09}, "electronic_permittivity_in_the_slab's_middle_in_r²SCAN": 4.3, "change_of_the_vacuum_level_from_the_clean_face's_in_r²SCAN_eV": -0.09}, "lines": [{"line": "Br 3d5/2", "atom": "Br1", "which_is": "Br, bonded to 2 Zn of the surface", "atoms_like_it_with_itself": 1, "bond_lengths_ang": {"surface Zn": [2.38, 2.67]}, "hydrogen_bonds": ["accepted from O, 2.56 Å from the H"], "height_over_the_clean_face's_outermost_heavy_atom_ang": 0.0, "binding_energy_eV": {"r²SCAN": 75.4, "HSE06": 75.51, "PBEsol": 75.34}, "shifts": [{"from": "free HBr's Br bonded to H", "eV": {"r²SCAN": -1.96, "HSE06": -1.85, "PBEsol": -2.02}, "initial-state_part_in_r²SCAN_eV": 0.38, "final-state_part_in_r²SCAN_eV": -2.34}], "in_r²SCAN": {"bader_charge_without_and_with_the_hole_e": [-0.54, 0.12], "species'_gain_of_bader_electrons_with_the_hole": 0.34, "correction_for_the_hole's_images_already_included_eV": 2.66}}, {"line": "Zn 2p3/2", "atom": "Zn2", "which_is": "surface Zn bonded to 2 F and 2 O, and to Br of the species", "atoms_like_it_with_itself": 1, "bond_lengths_ang": {"F": [1.96, 1.99], "O": [1.97, 2.02], "species Br": [2.67]}, "height_over_the_clean_face's_outermost_heavy_atom_ang": -2.6, "binding_energy_eV": {"r²SCAN": 1028.53, "HSE06": 1028.77, "PBEsol": 1028.24}, "shifts": [{"from": "the substrate's own line", "eV": {"r²SCAN": 0.63, "HSE06": 0.64, "PBEsol": 0.54}, "initial-state_part_in_r²SCAN_eV": 0.17, "final-state_part_in_r²SCAN_eV": 0.46}], "in_r²SCAN": {"bader_charge_without_and_with_the_hole_e": [1.35, 1.93], "correction_for_the_hole's_images_already_included_eV": 2.45}}, {"line": "O 1s", "atom": "O3", "which_is": "surface O bonded to H and 3 Zn", "atoms_like_it_with_itself": 1, "bond_lengths_ang": {"H": [0.97], "Zn": [1.95, 1.97, 2.28]}, "hydrogen_bonds": ["donated to Br, 2.56 Å from the H"], "height_over_the_clean_face's_outermost_heavy_atom_ang": -1.8, "binding_energy_eV": {"r²SCAN": 538.82, "HSE06": 538.91, "PBEsol": 538.7}, "shifts": [{"from": "the substrate's own line", "eV": {"r²SCAN": 1.65, "HSE06": 1.66, "PBEsol": 1.51}, "initial-state_part_in_r²SCAN_eV": 0.64, "final-state_part_in_r²SCAN_eV": 1.01}], "in_r²SCAN": {"bader_charge_without_and_with_the_hole_e": [-1.31, -0.9], "correction_for_the_hole's_images_already_included_eV": 2.5}}, {"line": "F 1s", "atom": "F4", "which_is": "surface F bonded to 3 Zn", "atoms_like_it_with_itself": 2, "bond_lengths_ang": {"Zn": [1.99, 2.0, 2.18]}, "height_over_the_clean_face's_outermost_heavy_atom_ang": -1.2, "binding_energy_eV": {"r²SCAN": 691.33, "HSE06": 691.35, "PBEsol": 691.18}, "in_r²SCAN": {"bader_charge_without_and_with_the_hole_e": [-0.76, -0.05], "range_of_the_like_atoms'_initial-state_shifts_from_this_one_eV": [0.0, 0.32], "correction_for_the_hole's_images_already_included_eV": 2.54}}, {"line": "O 1s", "atom": "O5", "which_is": "surface O bonded to 4 Zn", "atoms_like_it_with_itself": 1, "bond_lengths_ang": {"Zn": [1.9, 1.92, 1.95, 2.15]}, "height_over_the_clean_face's_outermost_heavy_atom_ang": -1.7, "binding_energy_eV": {"r²SCAN": 536.88, "HSE06": 536.94, "PBEsol": 536.95}, "shifts": [{"from": "the substrate's own line", "eV": {"r²SCAN": -0.29, "HSE06": -0.31, "PBEsol": -0.24}, "initial-state_part_in_r²SCAN_eV": -0.59, "final-state_part_in_r²SCAN_eV": 0.3}], "in_r²SCAN": {"bader_charge_without_and_with_the_hole_e": [-1.24, -0.78], "correction_for_the_hole's_images_already_included_eV": 2.47}}], "agreement_of_the_functionals": {"shifts_whose_sign_they_agree_on": 4, "shifts_whose_sign_they_disagree_on": 0, "their_mean_span": "0.12 eV, or 11% of the shifts' mean size"}, "clean_face's_top_atoms'_binding_energies_in_r²SCAN_eV": ["F bonded to 2 Zn, 0.0 Å deep: 690.70", "Zn bonded to 2 O and 2 F, 1.2 Å deep: 1028.17", "O bonded to 3 Zn, 1.8 Å deep: 536.53", "F bonded to 3 Zn, 1.9 Å deep: 691.98", "Zn bonded to 3 F and O, 1.4 Å deep: 1028.73", "Zn bonded to 3 O and F, 2.6 Å deep: 1027.94", "O bonded to 4 Zn, 2.6 Å deep: 536.99", "F bonded to 2 Zn, 0.6 Å deep: 691.15"], "structure": {"about": "In Å, with z along the outward normal. The atoms with lines are numbered, and the rest of the species and the slab's nearest atoms follow.", "cell_ang": [[12.903, 0.0, 0.0], [0.0, 10.392, 0.0], [0.0, 0.0, 23.0]], "atoms": ["Br1 0.00 0.00 0.00", "Zn2 0.61 -0.68 -2.51", "O3 2.31 -1.32 -1.73", "F4 0.59 2.94 -1.13", "O5 2.41 4.71 -1.63", "H 2.20 -1.04 -0.80", "Zn 3.91 4.97 -2.78", "Zn 0.73 4.61 -2.54", "Zn 3.66 -0.23 -2.61", "Zn 2.58 2.82 -1.16", "F -1.11 -1.61 -2.33", "F 0.46 1.24 -2.95", "Zn -1.05 1.82 -1.13", "O 0.62 -1.02 -4.50", "Zn 2.35 6.84 -1.30", "F -1.04 4.93 -1.77", "F 0.85 -3.73 -2.96", "O 4.01 6.87 -2.62", "F 3.79 7.28 -0.03", "F 0.55 7.00 -0.51", "O 3.79 -0.93 -4.42", "F 5.40 -0.94 -1.82", "F 5.48 4.04 -1.92", "Zn 0.59 -2.95 -4.73", "O 3.82 4.16 -4.52", "F 4.00 2.37 0.04", "Zn -1.04 -0.38 -5.38", "F -2.48 2.39 0.05", "Zn -2.72 -0.39 -2.62"]}, "run_times": ["the ground state of a slab in VASP, in PBEsol and then r²SCAN and then HSE06, with its answer to a field (146 atoms): 6,073 s on 16 vCPUs (AMD EPYC).", "a core hole of a slab in VASP, in PBEsol and then r²SCAN and then HSE06, 5 runs (146 atoms): 2,212 to 2,953 s each on 16 vCPUs (AMD EPYC, Intel Xeon)."]}